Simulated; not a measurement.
{"formula": "RbKVSeS2", "space_group": "C2/m", "property": "orbital make-up of the electronic states", "method": {"name": "r²SCAN+rVV10, with Löwdin's projections of the states", "program": "our DFT code", "known_error": "In our tests on 61 crystals, our DFT code and VASP agreed within 0.05 eV on a centre and 1 point on a share nine times in ten, but another choice of orbitals often changes a share by 10 to 60% of itself, and typically moves a centre by 0.1 eV, or by 0.3 for an early metal's d and 0.7 for a metal's p."}, "notes": ["Our DFT code projects the states on free atoms' orbitals, made orthogonal by Löwdin's method, and our own script averages over energy, so counts and shares are approximate.", "A shell's centre is the mean energy of the middle 80% of its filled states, over all its element's atoms, and its marks are the means around their 10% and 90% points. Its count includes its share of the bonds, so a formally empty shell has one too.", "Energies are from the valence-band top, and states are counted down to −17 eV. A shell may have gaps between its marks, so its centre is a mean and needn't be a level. Weight in a distant band can pull a mark far out, and the centre too.", "The shares of the highest filled and the lowest empty state are means over any states that are degenerate with them. Those within 0.3 eV can differ, since a flatter band nearby can outweigh that state.", "The rest of the states lies in shells that aren't named, such as most elements' outer s, or in no orbital, as between the atoms. Most metals' empty p shells aren't projected on, so their neighbours' counts and shares take in part of that weight.", "These states are calculated without spin–orbit coupling, which would split Rb 4p and Se 4p."], "caution": "The crystal's structure or ground state is in some doubt; see the notes after the results.", "structure": {"cell": {"a": 13.327, "b": 6.904, "c": 9.602, "beta": 127.22}, "sites": [["Rb", "4i", 0.2008, 0, 0.8114], ["K", "4i", 0.4119, 0, 0.6485], ["V", "4i", 0.1084, 0, 0.169], ["Se", "4i", 0.3061, 0, 0.2404], ["S", "4g", 0, 0.254, 0], ["S", "4i", 0.1112, 0, 0.3939]], "relaxed_in": "r²SCAN+rVV10", "starting_structure": "a calculated one from the Open Quantum Materials Database"}, "values": {"filled_shells": {"Rb 4p": {"electrons_per_atom": 6.0, "centre_eV": -11.12, "lower_mark_eV": -11.3, "upper_mark_eV": -11.0}, "K 3p": {"electrons_per_atom": 6.0, "centre_eV": -13.93, "lower_mark_eV": -14.0, "upper_mark_eV": -13.6}, "V 3d": {"electrons_per_atom": 3.8, "centre_eV": -2.58, "lower_mark_eV": -5.6, "upper_mark_eV": -0.1}, "Se 4p": {"electrons_per_atom": 4.9, "centre_eV": -2.22, "lower_mark_eV": -3.2, "upper_mark_eV": -1.3}, "S 3p": {"electrons_per_atom": 4.8, "centre_eV": -2.95, "lower_mark_eV": -4.2, "upper_mark_eV": -1.5}}, "shares_within_0.3_eV_of_the_valence_band_top_percent": {"V 3d": 81, "S 3p": 8, "Se 4p": 3, "the rest": 7}, "shares_within_0.3_eV_of_the_conduction_band_bottom_percent": {"V 3d": 73, "S 3p": 11, "Se 4p": 11, "the rest": 5}, "shares_of_the_highest_filled_state_percent": {"V 3d": 81, "S 3p": 9, "Se 4p": 3, "the rest": 7}, "shares_of_the_lowest_empty_state_percent": {"V 3d": 74, "S 3p": 11, "Se 4p": 8, "the rest": 6}}, "ground_state": {"method": "r²SCAN+rVV10", "program": "our DFT code", "energy_above_hull_meV_per_atom": 3, "magnetic_order": "none"}, "notes_on_the_results": {"notes": ["The highest energy at which Rb 4p holds most of the states is −10.95 eV, and the next band begins 6.20 eV above that. The highest energy at which K 3p holds most of the states is −13.80 eV, and the next band begins 0.35 eV above that.", "The remaining notes are on the crystal's structure and ground state.", "The crystal's relaxation began in space group P-1 with 12 atoms in the primitive cell, and ended within 0.03 Å of the higher symmetry of space group C2/m.", "At its size, the gap in r²SCAN+rVV10 is typically 20 to 40% too narrow, by our tests, and can be under half the real one."]}, "run_times": {"this_property": ["Our DFT code, r²SCAN+rVV10 single point with density of states (12 atoms, 100 k-points, 720-point k-mesh for the density of states): 86 s on 16 vCPUs (Intel Xeon)."]}}